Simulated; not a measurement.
{"formula": "C26H20N6O12", "space_group": "P-1", "property": "spin–orbit splittings at the band edges", "method": {"name": "r²SCAN with spin–orbit coupling", "program": "dft", "known_error": "In our tests on 11 semiconductors with no atom heavier than tellurium, r²SCAN's split-off energies were typically 5% under the measured ones (in Carrier and Wei, arXiv:cond-mat/0403409), while its gaps are usually too narrow, and its spin splittings have had only one test against measurement (Sakano et al., arXiv:1205.3005)."}, "notes": ["The bands, and so the gap, were made self-consistent with spin–orbit coupling, with no atom moved.", "The crystal has an inversion, which with time reversal keeps every level twofold, so no band's spins are split.", "Coordinates of k are in the reciprocal axes of the conventional cell.", "The remaining notes are on the crystal's structure and ground state.", "In a crystal of molecules, the gap in r²SCAN+rVV10 was typically 35 to 45% narrower than by G₀W₀ in our tests."], "structure": {"cell": {"a": 6.478, "b": 8.391, "c": 12.119, "alpha": 89.33, "beta": 77.73, "gamma": 72.01}, "sites": [["C", "2i", 0.0699, 0.06, 0.485], ["C", "2i", 0.0648, 0.7673, 0.4673], ["C", "2i", 0.1067, 0.7288, 0.351], ["C", "2i", 0.1555, 0.6419, 0.5359], ["C", "2i", 0.1799, 0.2452, 0.0658], ["C", "2i", 0.1985, 0.0765, 0.0735], ["C", "2i", 0.2259, 0.3082, 0.9606], ["C", "2i", 0.2279, 0.568, 0.3083], ["C", "2i", 0.2635, 0.9728, 0.9754], ["C", "2i", 0.2728, 0.4823, 0.4886], ["C", "2i", 0.2889, 0.2009, 0.864], ["C", "2i", 0.3113, 0.0297, 0.8665], ["C", "2i", 0.3709, 0.9159, 0.7593], ["H", "2i", 0.0419, 0.8249, 0.2956], ["H", "2i", 0.125, 0.0599, 0.3935], ["H", "2i", 0.1336, 0.6687, 0.6256], ["H", "2i", 0.1296, 0.3255, 0.1421], ["H", "2i", 0.16, 0.0262, 0.1551], ["H", "2i", 0.2163, 0.0159, 0.5219], ["H", "2i", 0.2179, 0.4384, 0.9512], ["H", "2i", 0.2668, 0.5291, 0.2194], ["H", "2i", 0.3411, 0.3781, 0.5376], ["H", "2i", 0.3781, 0.3214, 0.3412], ["O", "2i", 0.2125, 0.9101, 0.7195], ["O", "2i", 0.2648, 0.4314, 0.7559], ["O", "2i", 0.23, 0.7526, 0.0868], ["O", "2i", 0.3457, 0.6982, 0.9065], ["O", "2i", 0.4194, 0.1852, 0.6699], ["O", "2i", 0.4249, 0.16, 0.2752], ["N", "2i", 0.2813, 0.7953, 0.99], ["N", "2i", 0.3049, 0.4492, 0.3774], ["N", "2i", 0.3276, 0.2773, 0.7556]], "relaxed_in": "r²SCAN+rVV10", "starting_structure": "a measured one from the Crystallography Open Database"}, "values": {"r²SCAN_gap_without_the_coupling_eV": 2.09, "r²SCAN_gap_with_the_coupling_eV": 2.09, "valence_top_at": "zone-boundary point k = (0, 0, 0.5)", "conduction_bottom_at": "zone-boundary point k = (0, 0.5, 0)", "valence_spin_splitting_meV": 0, "valence_spin_splitting_coefficient_α_eV_Å": 0, "conduction_spin_splitting_meV": 0, "conduction_spin_splitting_coefficient_α_eV_Å": 0}, "ground_state": {"method": "r²SCAN+rVV10", "program": "dft", "energy_above_hull_meV_per_atom": 422, "magnetic_order": "none"}, "notes_on_the_results": {"notes": ["Without the coupling, neither edge is a threefold level that lies clear of the other bands, so no split-off energy is given."]}, "run_times": {"this_property": ["r²SCAN single point, 2 runs (64 atoms): 8 s (18 k-points) and 50 s (80 k-points) on 16 vCPUs (Intel Xeon).", "r²SCAN single point with band energies, 2 runs (64 atoms, 18 k-points): 11 s (bands at 24 k-points) and 16 s (bands at 53 k-points) on 16 vCPUs.", "r²SCAN+SOC single point with band energies (64 atoms, 18 k-points, with a search for the band edges over many further k-points): 24 s on 16 vCPUs (Intel Xeon).", "Together these used 29 vCPU-minutes."]}}